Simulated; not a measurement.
{"formula": "La4SnBi2", "space_group": "I-42d", "property": "orbital make-up of the electronic states", "method": {"name": "r²SCAN+rVV10, with Löwdin's projections of the states", "program": "our DFT code", "known_error": "In our tests on 61 crystals, our DFT code and VASP agreed within 0.05 eV on a centre and 1 point on a share nine times in ten, but another choice of orbitals often changes a share by 10 to 60% of itself, and typically moves a centre by 0.1 eV, or by 0.3 for an early metal's d and 0.7 for a metal's p."}, "notes": ["Our DFT code projects the states on free atoms' orbitals, made orthogonal by Löwdin's method, and our own script averages over energy, so counts and shares are approximate.", "A shell's centre is the mean energy of the middle 80% of its filled states, over all its element's atoms, and its marks are the means around their 10% and 90% points. Its count includes its share of the bonds, so a formally empty shell has one too.", "Energies are from the Fermi level, and states are counted down to −12 eV, or −17 for La 5d, Sn 5s, Sn 5p, Bi 6s and Bi 6p. A shell may have gaps between its marks, so its centre is a mean and needn't be a level. Weight in a distant band can pull a mark far out, and the centre too.", "Densities of states are of both spins, and are converged to about 5%, except beside narrow peaks and in dips. Those at the Fermi level are averaged over about 0.1 eV, so beside a steep edge they take in its tail.", "The rest of the states lies in shells that aren't named, such as most elements' outer s, or in no orbital, as between the atoms. Most metals' empty p shells aren't projected on, so their neighbours' counts and shares take in part of that weight.", "The d shell of La is wide enough to take in part of the neighbours' states, so its weight in the filled states and at the Fermi level can be too high.", "The f shell of La is empty in the free atom, so its count is mixed in from other states, and its weight in the filled states and at the Fermi level depends much on the projection.", "These states are calculated without spin–orbit coupling, which would split Bi 6p and Sn 5p."], "caution": "The crystal's structure or ground state is in some doubt; see the notes after the results.", "structure": {"cell": {"a": 9.815, "c": 9.87}, "sites": [["La", "16e", 0.069, 0.1826, 0.3006], ["Sn", "4a", 0, 0, 0], ["Bi", "8d", 0.3783, 0.25, 0.125]], "relaxed_in": "r²SCAN+rVV10", "starting_structure": "a calculated one from the Materials Project"}, "values": {"filled_shells": {"La 5d": {"electrons_per_atom": 2.1, "centre_eV": -1.93, "lower_mark_eV": null, "upper_mark_eV": -0.2}, "La 4f": {"electrons_per_atom": 0.1, "centre_eV": -1.5, "lower_mark_eV": -3.6, "upper_mark_eV": -0.2}, "Sn 5s": {"electrons_per_atom": 1.3, "centre_eV": -7.05, "lower_mark_eV": -7.2, "upper_mark_eV": -6.4}, "Sn 5p": {"electrons_per_atom": 3.0, "centre_eV": -1.6, "lower_mark_eV": -2.9, "upper_mark_eV": -1.1}, "Bi 6s": {"electrons_per_atom": 1.6, "centre_eV": -10.89, "lower_mark_eV": -11.1, "upper_mark_eV": -10.7}, "Bi 6p": {"electrons_per_atom": 3.6, "centre_eV": -2.48, "lower_mark_eV": -3.4, "upper_mark_eV": -1.4}}, "states_at_the_fermi_level_per_eV_per_atom": 0.78, "mean_states_per_eV_per_atom_in_ranges_from_the_fermi_level": {"−1.5 to 0 eV": 0.58, "−0.3 to 0 eV": 0.61, "0 to 0.3 eV": 1.01, "0 to 1.5 eV": 1.38}, "shares_at_the_fermi_level_percent": {"La 5d": 79, "La 4f": 7, "Bi 6p": 5, "Sn 5p": 3, "the rest": 6}, "states_at_the_fermi_level_per_eV_per_atom_of_its_element": {"La 5d": 1.08, "La 4f": 0.1, "Sn 5s": 0.008, "Sn 5p": 0.17, "Bi 6s": 0.009, "Bi 6p": 0.13}}, "ground_state": {"method": "r²SCAN+rVV10", "program": "our DFT code", "energy_above_hull_meV_per_atom": 7, "magnetic_order": "ferromagnetic"}, "notes_on_the_results": {"notes": ["Part of La 5d lies far down, among the s bands, which pull its lower mark down to −5.9 eV, so that isn't given as a value.", "Within 1.5 eV of the Fermi level the density of states, per eV and atom and averaged over about 0.1 eV, is highest (4.35) at the upper end of that range. Within 1.5 eV of the Fermi level it is lowest (0.034) at −0.65 eV.", "The remaining notes are on the crystal's structure and ground state.", "DFT often gives a metal weak moments that the real one lacks, so this one's may not be real."]}, "run_times": {"this_property": ["Our DFT code, r²SCAN+rVV10 single point with density of states (14 atoms, 5×5×5 k-mesh, 10×10×10 k-mesh for the density of states, spin-polarised): 4.4 min on 16 vCPUs (AMD EPYC)."]}}